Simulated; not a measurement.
{"formula": "Pt5GeSi", "space_group": "P4/mmm", "property": "band gap", "method": {"name": "HSE06, without phonons or spin–orbit coupling, but for the values that name the coupling", "program": "dft", "known_error": "In our tests HSE06 closed several narrow gaps, of up to 0.3 eV, and an optical one of 0.75 eV. A zero can also be false where the real crystal has a lower symmetry."}, "structure": {"cell": {"a": 3.916, "c": 6.993}, "sites": [["Pt", "1a", 0, 0, 0], ["Pt", "4i", 0, 0.5, 0.2909], ["Ge", "1c", 0.5, 0.5, 0], ["Si", "1b", 0, 0, 0.5]], "relaxed_in": "r²SCAN", "starting_structure": "a calculated one from the Alexandria database"}, "values": {"band_gap_eV": 0.0, "band_gap_with_spin_orbit_eV": 0.0}, "ground_state": {"method": "r²SCAN", "program": "dft", "energy_above_hull_meV_per_atom": 65, "band_gap_eV": 0.0, "band_gap_with_spin_orbit_eV": 0.0, "magnetic_order": "none"}, "notes_on_the_results": {"notes": ["When HSE06 is made self-consistent with spin–orbit coupling, there is still no gap."]}, "run_times": {"this_property": ["HSE06 single point with band energies (7 atoms, 128 k-points, bands at 4 k-points): 24 s on 16 vCPUs (Intel Xeon).", "r²SCAN+SOC single point with band energies (7 atoms, 294 k-points, with a search for the band edges over many further k-points): 14 s on 16 vCPUs (AMD EPYC).", "HSE06+SOC single point with band energies (7 atoms, 128 k-points, bands at 3 k-points): 2.3 min on 16 vCPUs (Intel Xeon).", "Together these used 47 vCPU-minutes."]}}